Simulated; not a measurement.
{"formula": "Mg2SiO4", "space_group": "P-3m1", "property": "point defect", "of": {"defect": "N on O's site", "site": ["O", "2d", "1/3", "2/3", 0.735]}, "method": {"name": "HSE06 supercell at one k-point, with the atoms held where r²SCAN left them after a search in PBEsol, and corrected for its size", "program": "VASP 6.6.1, with our DFT code for the band gap and the permittivities, and pydefect 0.10.1 for the correction", "known_error": "Only two deep acceptors' levels were checked, which were 0.06 and 0.13 eV deeper than measured."}, "notes": ["Each charge's spin was chosen at a k-point that splits degenerate levels, and in PBEsol unless another came close there, so a higher one may be the true one. Only the nearest neighbours are listed, so longer bonds may be left out.", "The remaining notes are on the crystal's structure and ground state.", "A real form can lie above another if it is made at high pressure or temperature. DFT can also misrank two forms, as r²SCAN puts rutile above anatase, and hcp Co above bcc.", "The gap in r²SCAN is typically 20 to 30% too narrow, by our tests."], "caution": "Some of these results are doubtful; see the notes after them.", "values": {"host_band_gap_eV": 6.67, "stable_charges": [1, 0, -1], "transition_levels": [{"charges": "+1/0", "above_valence_band_eV": 1.06, "below_conduction_band_eV": 5.61}, {"charges": "0/-1", "above_valence_band_eV": 2.66, "below_conduction_band_eV": 4.01}]}, "structure": {"cell": {"a": 5.939, "c": 4.777}, "sites": [["Mg", "1a", 0, 0, 0], ["Mg", "3f", 0.5, 0, 0.5], ["Si", "2d", "1/3", "2/3", 0.073], ["O", "2d", "1/3", "2/3", 0.735], ["O", "6i", 0.1884, 0.8116, 0.2232]], "relaxed_in": "r²SCAN", "starting_structure": "a calculated one from the Materials Project"}, "ground_state": {"method": "r²SCAN", "program": "our DFT code", "energy_above_hull_meV_per_atom": 66, "magnetic_order": "none"}, "notes_on_the_results": {"notes": ["Charges from +1 to −1 were calculated, in a supercell of 84 atoms whose images lie 9.6 Å apart. There, at one mean-value k-point, away from Γ, VASP relaxed ten defect structures with PBEsol, and then, with r²SCAN, the best at each charge that the defect held. A relaxation stops, often at its first step in the second functional, once it is predicted to gain under 4 meV more in the first or 8 meV in the second, and that gain is counted. One that runs out of steps may have up to 50 meV left. The size correction (after Kumagai and Oba) uses a static permittivity of 6.7 to 7.9 by axis. Of two sites it is on the one that is lowest at a charge of −1, by 0.17 eV in PBEsol. Its other charges were started only there, and on another site its levels may differ.", "VASP then ran HSE06 on three of the defect's structures and on the perfect cell, with the atoms held. Those are the states that were stable in r²SCAN or might become so, and the hybrid hasn't tested any other charge. The valence-band top is the perfect cell's highest level, moved by r²SCAN's step from its k-point to the true top, and the gap of 6.7 eV is HSE06's by our DFT code.", "As the Fermi level rises through the gap, the defect's charge goes from +1 to 0, then −1. (+1/0) lies 1.06 eV above the valence-band top and 5.61 eV below the conduction-band bottom. (0/−1) lies 2.66 eV above the valence-band top and 4.01 eV below the conduction-band bottom.", "Counting from the valence-band top, the study from r²SCAN's energies, in the same gap, has (+1/0) at 1.22 eV; (0/−1) at 2.77 eV.", "At a charge of −1, it has 1 Si at 1.61 Å and 3 Mg at 1.99 Å, where O had 1 Si at 1.61 Å and 3 Mg at 2.05 Å. At a charge of 0, with one unpaired electron and 76% of the atoms' spin on one N, it has 1 Si at 1.67 Å and 3 Mg at 2.04 to 2.11 Å, where O had 1 Si at 1.61 Å and 3 Mg at 2.05 Å. At a charge of +1, with two unpaired electrons and 73% of the atoms' spin on one N, it has 1 Si at 1.73 Å and 3 Mg at 2.21 Å, where O had 1 Si at 1.61 Å and 3 Mg at 2.05 Å.", "HSE06 often makes so wide a gap too narrow, by a few tenths of an eV or, in the widest, by over 2 eV, so levels may lie further from one edge or both than is given, and one just inside the true gap may be missed.", "The remaining notes are on the crystal's structure and ground state.", "The crystal lies 66 meV per atom above another structure of this formula, a measured one (COD 9014297) in space group Pnma."]}, "run_times": {"this_property": ["Our DFT code, r²SCAN single point (14 atoms, 80 k-points): 6 s on 4 vCPUs (AMD EPYC).", "Our DFT code, HSE06 single point (14 atoms, 48 k-points): 13 s on 16 vCPUs (AMD EPYC).", "Our DFT code, r²SCAN single point with band energies (14 atoms, 150 k-points, bands at 4 k-points): 9 s on 4 vCPUs (AMD EPYC).", "Our DFT code, r²SCAN DFPT Γ-point phonons, permittivity and Born charges with their ground state (14 atoms, 80 k-points, further k-points of its own for the field's response): 19 s on 16 vCPUs (AMD EPYC).", "pydefect, finite-size charge corrections, 12 runs: 2 to 4 s each on 4 vCPUs, summing to 37 s.", "Its runs, timed or not, include those on the perfect crystal, and the semilocal search for the defect's structures."]}}